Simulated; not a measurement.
{"formula": "LaCuSi3", "space_group": "Cmmm", "property": "electric field gradients and quadrupole couplings", "method": {"name": "r²SCAN", "program": "dft", "known_error": "In our tests on 74 crystals, 83 quadrupole couplings of various elements lay typically 10% from the measured ones, and within 25% four times in five, though small ones can be far off."}, "notes": ["The gradients are for atoms at rest. Vzz is the tensor's principal value of largest size. A coupling is the size of eQVzz/h, for the isotope's tabulated quadrupole moment Q (Stone, IAEA, INDC(NDS)-0833, 2021). A site's number counts its element's sites in the structure's order."], "caution": "Some of these results are doubtful; see the notes after them.", "values": {"sites": {"La": {"Vzz_1e21_V_per_m2": 1.91, "asymmetry": 0.78, "isotope": "139La", "quadrupole_coupling_size_MHz": 9.5, "highest_NQR_line_MHz": 1.9}, "Cu": {"Vzz_1e21_V_per_m2": -0.87, "asymmetry": 0.55, "Vzz_axis": "along b (towards a neighbouring Si)", "isotope": "63Cu", "quadrupole_coupling_size_MHz": 4.65, "highest_NQR_line_MHz": 2.44}, "Si1": {"Vzz_1e21_V_per_m2": -4.58, "asymmetry": 0.28}, "Si2": {"Vzz_1e21_V_per_m2": -4.52, "asymmetry": 0.76}, "Si3": {"Vzz_1e21_V_per_m2": 3.07, "asymmetry": 0.49}}}, "structure": {"cell": {"a": 4.097, "b": 21.373, "c": 4.225}, "sites": [["La", "4i", 0, 0.1665, 0], ["Cu", "4j", 0, 0.3918, 0.5], ["Si", "4i", 0, 0.4455, 0], ["Si", "4j", 0, 0.0543, 0.5], ["Si", "4j", 0, 0.2797, 0.5]], "relaxed_in": "r²SCAN", "starting_structure": "a calculated one from the Alexandria database"}, "ground_state": {"method": "r²SCAN", "program": "dft", "energy_above_hull_meV_per_atom": 82, "magnetic_order": "none"}, "notes_on_the_results": {"notes": ["By Löwdin's projections, Cu's d orbitals hold 9.65 electrons, and dxy + dx²−y² − (dxz + dyz)/2 − dz² is −0.03, with z along the axis of Vzz. These counts move charge from anions to cations, so they compare only between sites with like neighbours, and to about 0.03 electron. A positive imbalance makes Vzz more positive, but uneven p orbitals, which aren't counted, often outweigh it.", "At La, Si1, Si2 and Si3, a coarser mesh of k-points may change the gradient by up to a quarter, or by 0.04 × 10²¹ V/m² where it is small."]}, "run_times": {"this_property": ["r²SCAN single point with electric field gradients, 2 runs (10 atoms): 12 s (1,296 k-points) and 20 s (2,080 k-points) on 16 vCPUs (AMD EPYC).", "r²SCAN single point (10 atoms, 480 k-points): 32 s on 4 vCPUs (AMD EPYC).", "Together these used 11 vCPU-minutes."]}}